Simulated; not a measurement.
{"formula": "CsAgP2O6", "space_group": "P2_1/c", "property": "effective masses", "method": {"name": "r²SCAN without spin–orbit coupling or phonons, as the bare bands' conductivity masses, averaged over each edge's carriers at 300 K", "program": "The DFT code and BoltzTraP2 26.3.1", "known_error": "We have no test on bands as narrow as its holes', whose masses depend strongly on the functional, and whose real carriers often hop as small polarons, while in our tests the electrons' masses of 12 semiconductors were 8% off HSE06's."}, "notes": ["A carrier's mass is the harmonic mean over directions.", "The distance to the next band is the least at one k-point, among the states within 0.1 eV of the edge.", "A density-of-states mass gives the effective density of states at 300 K, and can lie under the conductivity mass where a band isn't parabolic.", "Coordinates of k are in the reciprocal axes of the conventional cell.", "The remaining notes are on the crystal's structure and ground state.", "r²SCAN puts Cu's and Ag's filled d levels too high, so such a compound's gap is typically 0.8 to 1.5 eV too narrow, and can close."], "values": {"electron_mass_mₑ": 0.54, "electron_masses_by_direction_mₑ": {"at 18° from [10−1]": 0.58, "across that direction": 0.53}, "electron_density_of_states_mass_mₑ": 0.54, "effective_density_of_conduction_states_at_300_K_per_cm3": 9.9e+18, "conduction_bottom_at": "Γ", "distance_to_the_next_conduction_band_eV": 0.57, "hole_mass_mₑ": 22, "hole_masses_by_direction_mₑ": {"at 9° from [101]": 18, "along b": 18, "along [10−1]": 38}, "hole_density_of_states_mass_mₑ": 12, "effective_density_of_valence_states_at_300_K_per_cm3": 1.1e+21, "valence_top_at": "zone-boundary point k = (0.5, 0, 0)", "distance_to_the_next_valence_band_eV": 0.0}, "structure": {"cell": {"a": 6.475, "b": 13.712, "c": 7.501, "beta": 98.35}, "sites": [["Cs", "4e", 0.2377, 0.1591, 0.2446], ["Ag", "4e", 0.3122, 0.0277, 0.6864], ["P", "4e", 0.1823, 0.6385, 0.8682], ["P", "4e", 0.3268, 0.6668, 0.5163], ["O", "4e", 0.0305, 0.1504, 0.5828], ["O", "4e", 0.1625, 0.6684, 0.6581], ["O", "4e", 0.23, 0.6124, 0.3539], ["O", "4e", 0.2952, 0.5436, 0.8977], ["O", "4e", 0.3409, 0.7188, 0.9677], ["O", "4e", 0.459, 0.1423, 0.894]], "relaxed_in": "r²SCAN", "starting_structure": "a calculated one from the Materials Cloud three-dimensional crystals database, as copied in the data set Massive Atomic Diversity"}, "ground_state": {"method": "r²SCAN", "program": "dft", "energy_above_hull_meV_per_atom": 0, "magnetic_order": "none"}, "run_times": {"this_property": ["r²SCAN single point with band energies, 6 runs (40 atoms, 18 k-points): from 18 s (bands at 32 k-points) to 85 s (bands at 164 k-points) on 16 vCPUs (AMD EPYC), summing to 5.6 min.", "BoltzTraP2, band interpolation and Boltzmann transport (40 atoms, 6 bands, 339 irreducible k-points): 8 s on 4 vCPUs (Intel Xeon).", "Together these used 90 vCPU-minutes."]}}